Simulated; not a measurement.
{"formula": "Sc2TeSe2", "space_group": "Immm", "property": "lattice thermal conductivity", "of": {"temperature_K": 300}, "method": {"name": "the phonons' Boltzmann equation with three-phonon, four-phonon and isotope scattering, and wave-like tunnelling between branches, on forces from r²SCAN+rVV10", "program": "The DFT code, phono3py 4.13 and FourPhonon 1.3, with our own scripts for the force constants", "known_error": "In our test of r²SCAN near 300 K on 44 crystals that are bonded in three dimensions, it lay typically 13% above single crystals' measured values and 50% above polycrystals', and one in ten was off by a factor of 2."}, "notes": ["Te and Se are ordered here on sites with like surroundings, over which a real sample may mix them at random. The conductivity is the ordered model's. Scattering by disorder is left out, so the disordered alloy's may be several times lower, above all where it mixes unlike masses.", "The conductivity is a mean over directions, for the perfect lattice as it is at 0 K, whether or not that survives to this temperature.", "The force constants were fitted to the forces in 138 randomly displaced supercells, with Born charges found by perturbation theory with r²SCAN.", "The strongest bonds set the cubic forces' share, which says little of a loosely held atom.", "The carriers' medians are weighted by the heat that each mode carries, and that of the free path needn't be the product of the other two. These medians follow whichever modes still carry the heat, so more scattering can raise them.", "Branches are counted from the lowest at each wavevector.", "The phonons' mesh has 2,850 wavevectors, and a listed mode's share of the heat is that of all its equivalent wavevectors together. The modes nearest Γ also stand for the longer waves that the mesh misses, so their shares, and those of the lowest frequencies, depend on the mesh.", "Tunnelling between branches is in the conductivity, and is left out of the shares of the heat and of the medians.", "The grains' walls are taken to scatter every phonon. The values by axis within one grain have the bulk crystal's tunnelling.", "Wavevectors q are in the reciprocal axes of the conventional cell.", "The values leave out spin–orbit coupling.", "The remaining notes are on the crystal's structure and ground state.", "Without spin–orbit coupling, a narrow gap in r²SCAN+rVV10 of a compound of Sb, Te, Hg or Tl can be too wide as well as too narrow.", "With spin–orbit coupling a gap in r²SCAN+rVV10 is usually too narrow, so it needn't be nearer the real one than the gap without."], "values": {"conductivity_W_per_m_K": 6.5, "conductivity_by_axis_W_per_m_K": {"a": 7.2, "b": 7.8, "c": 4.6}, "isotopically_pure_conductivity_W_per_m_K": 6.6, "conductivity_in_100_nm_grains_W_per_m_K": 4.0, "conductivity_by_axis_within_one_100_nm_grain_W_per_m_K": {"a": 4.4, "b": 5.2, "c": 2.4}, "frequency_below_which_heat_is_carried_in_100_nm_grains_cm-1": {"50%": 80, "90%": 171}, "percent_of_heat_by_the_lowest_three_branches_in_100_nm_grains": 51, "lattice_thermal_diffusivity_mm2_per_s": 4.4, "isochoric_heat_capacity_MJ_per_m3_K": 1.48, "heat_carriers": {"median_free_path_nm": 30, "median_speed_km_per_s": 2.3, "median_lifetime_ps": 14, "percent_of_heat_capacity_that_carries_half_the_heat": 2.2}, "frequency_below_which_heat_is_carried_cm-1": {"50%": 54, "90%": 150}, "percent_of_heat_by_frequency_cm-1": {"0 to 20": 22, "20 to 40": 17, "40 to 60": 15, "60 to 80": 13, "80 to 100": 9, "100 to 120": 6, "120 to 140": 6, "140 to 160": 3, "160 to 180": 3, "180 to 200": 1, "over 200": 4}, "percent_of_heat_by_branch": {"1": 17, "2": 28, "3": 22, "4": 9, "5": 4, "6": 3, "7 to 15": 15}, "modes_that_carry_the_most_heat": [{"branch": 2, "at": "q = (0, 1/15, 0)", "equivalent_wavevectors": 2, "frequency_cm-1": 11, "speed_km_per_s": 2.5, "lifetime_ps": 1300, "percent_of_heat": 4.3}, {"branch": 2, "at": "q = (1/19, 0, 1/5)", "equivalent_wavevectors": 4, "frequency_cm-1": 16, "speed_km_per_s": 2.3, "lifetime_ps": 490, "percent_of_heat": 2.9}, {"branch": 1, "at": "q = (1/19, 0, 0)", "equivalent_wavevectors": 2, "frequency_cm-1": 11, "speed_km_per_s": 2.5, "lifetime_ps": 700, "percent_of_heat": 2.6}, {"branch": 1, "at": "q = (1/19, 1/15, 1/5)", "equivalent_wavevectors": 8, "frequency_cm-1": 18, "speed_km_per_s": 2.2, "lifetime_ps": 260, "percent_of_heat": 2.5}, {"branch": 3, "at": "q = (1/19, 0, 0)", "equivalent_wavevectors": 2, "frequency_cm-1": 21, "speed_km_per_s": 4.6, "lifetime_ps": 180, "percent_of_heat": 2.2}, {"branch": 1, "at": "q = (0, 0, 1/5)", "equivalent_wavevectors": 2, "frequency_cm-1": 11, "speed_km_per_s": 2.0, "lifetime_ps": 680, "percent_of_heat": 2.1}, {"branch": 3, "at": "q = (0, 0, 1/5)", "equivalent_wavevectors": 2, "frequency_cm-1": 19, "speed_km_per_s": 3.6, "lifetime_ps": 210, "percent_of_heat": 2.0}, {"branch": 1, "at": "q = (0, 1/15, 0)", "equivalent_wavevectors": 2, "frequency_cm-1": 8, "speed_km_per_s": 2.0, "lifetime_ps": 850, "percent_of_heat": 1.9}], "heat_capacity_weighted_anharmonic_linewidth_percent_of_frequency": 1.9, "cubic_forces_at_classical_thermal_displacements_percent_of_harmonic": 19, "four_phonon_percent_of_heat_carrying_phonons_scattering": 14, "tunnelling_percent_of_conductivity": 2}, "structure": {"cell": {"a": 3.96, "b": 5.354, "c": 12.522}, "sites": [["Sc", "4i", 0, 0, 0.1687], ["Te", "2b", 0, 0.5, 0.5], ["Se", "4j", 0.5, 0, 0.3142]], "relaxed_in": "r²SCAN+rVV10", "starting_structure": "a calculated one, made by putting other elements into a structure from the Materials Project or the Crystallography Open Database and relaxing it with the learned potential PET-OMat"}, "ground_state": {"method": "r²SCAN+rVV10", "program": "dft", "energy_above_hull_meV_per_atom": 33, "magnetic_order": "none"}, "notes_on_the_results": {"notes": ["The conductivity would be 22% higher without four-phonon scattering, and unchanged in the relaxation-time approximation.", "Our own correction for the longest sound waves, which phono3py's mesh samples poorly, gives 10% of the conductivity.", "Tunnelling isn't calculated again for the mean values without four-phonon scattering, with one isotope of each element and in grains, but is held at 0.14 W/(m K).", "By the fitted force constants, the lowest optical mode at Γ is 53 cm⁻¹, moving the atoms mostly along b, with 66% of its kinetic energy on Te, 19% on Se and 16% on Sc; and the lowest mode of the waves that double the cell, at q = (0, 1/2, 1/2), is 25 cm⁻¹, with 79% of its kinetic energy on Te and 15% on Se. Under 40 cm⁻¹ the fit can be off by tens of cm⁻¹, and can hide a weak instability.", "A separate calculation of its harmonic spectrum, by frozen waves, found no imaginary mode at its own wavevectors."]}, "run_times": {"this_property": ["Drawing of randomly displaced supercells: 1 s on 4 vCPUs (AMD EPYC).", "r²SCAN+rVV10 single point, 140 runs: from 8 s (25 atoms, 2×2×2 k-mesh) to 2.5 min (30 atoms, 12 k-points) on 4 vCPUs, summing to 61 min.", "r²SCAN+rVV10 single point, 2 runs (12 k-points): 9 s (30 atoms) and 13 s (25 atoms) on 16 vCPUs.", "r²SCAN DFPT permittivity and Born charges with their ground state (5 atoms, 200 k-points, further k-points of its own for the field's response): 71 s on 4 vCPUs (Intel Xeon 6975P-C).", "phono3py and FourPhonon, phonon Boltzmann transport with three-phonon scattering and randomly sampled four-phonon processes, after a fit of force constants to given forces (5 atoms, 2,850 three-phonon q-points): 9.2 min on 16 vCPUs (AMD EPYC).", "Together these used 6.7 vCPU-hours."]}}